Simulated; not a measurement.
{"formula": "Co3ZnAl4", "space_group": "P4/mmm", "property": "altermagnetism and spin splitting", "method": {"name": "r²SCAN", "program": "dft", "known_error": "Its classing of a given order agreed with a second analysis for all 137 antiferromagnets in our tests, so it is as sure as the calculated order and structure."}, "notes": ["The remaining notes are on the crystal's structure and ground state.", "r²SCAN puts the magnetic metals Cr, Fe and Co too low in energy beside many of their compounds, so one that has been made can seem unstable, most of all where that element is among its competing phases.", "r²SCAN can give a metal moments that are too large, or that the real one lacks, and can choose the wrong order."], "values": {"is_altermagnet": false, "largest_spin_moment_within_a_sphere_μB": 0.85}, "structure": {"cell": {"a": 2.894, "c": 11.676}, "sites": [["Co", "1a", 0, 0, 0], ["Co", "2g", 0, 0, 0.2422], ["Zn", "1b", 0, 0, 0.5], ["Al", "2h", 0.5, 0.5, 0.1183], ["Al", "2h", 0.5, 0.5, 0.352]], "relaxed_in": "r²SCAN", "starting_structure": "a calculated one from the Alexandria database"}, "ground_state": {"method": "r²SCAN", "program": "dft", "energy_above_hull_meV_per_atom": 44, "magnetic_order": "antiferromagnetic"}, "notes_on_the_results": {"notes": ["In the calculated order, spins are opposed in all of the Co1–Co2 pairs at 2.83 Å and in none of the Co1–Co1 pairs at 2.89 Å. An element's sites are numbered as they come in the structure. The real crystal's pattern can be another.", "It isn't an altermagnet, since a translation takes one spin's atoms to the other's, which makes the two spins' bands the same at every k-point. None of the orders that were searched is one."]}}